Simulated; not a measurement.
{"formula": "CaHfO3", "space_group": "I4/mcm", "property": "refractive index and optical absorption", "method": {"name": "r²SCAN by independent particles, moved to HSE06's gap, without excitons, local fields, phonons or spin–orbit coupling", "program": "dft", "known_error": "In our tests on 54 crystals with direct gaps over 1.2 eV, it missed the refractive index measured below the gap by 3% on average, while Abbe numbers were about a quarter too high, and absorption near the edge was often only half the measured."}, "notes": ["The remaining notes are on the crystal's structure and ground state.", "The gap in r²SCAN is typically 20 to 30% too narrow, by our tests.", "With spin–orbit coupling a gap in r²SCAN is usually too narrow, so it needn't be nearer the real one than the gap without."], "caution": "Some of these results are doubtful; see the notes after them.", "structure": {"cell": {"a": 5.623, "c": 8.185}, "sites": [["Ca", "4b", 0, 0.5, 0.25], ["Hf", "4c", 0, 0, 0], ["O", "4a", 0, 0, 0.25], ["O", "8h", 0.1758, 0.6758, 0]], "relaxed_in": "r²SCAN", "starting_structure": "a calculated one from the Open Quantum Materials Database"}, "values": {"refractive_index_at_long_wavelengths": 1.96, "electronic_permittivity": 3.83, "refractive_index_at_589_nm": 1.99, "refractive_index_at_589_nm_by_polarisation": {"across c": 1.98, "along c": 2.01}, "birefringence_at_long_wavelengths": 0.032, "birefringence_at_589_nm": 0.033, "abbe_number": 43, "onset_of_direct_absorption_at_1_per_μm_eV": 6.19, "onset_above_band_gap_eV": 0.37, "onset_of_direct_absorption_at_10_per_μm_eV": 6.46, "direct_absorption_at_589_nm_per_μm": 0, "efficiency_of_an_ideal_solar_cell_0.5_μm_thick_by_direct_absorption_percent": 0.0}, "ground_state": {"method": "r²SCAN", "program": "dft", "energy_above_hull_meV_per_atom": 64, "magnetic_order": "none"}, "notes_on_the_results": {"notes": ["Every transition is moved up by 1.10 eV, which makes the least direct gap 5.82 eV, as in HSE06. That is also its band gap.", "The transition across r²SCAN's least direct gap, at Γ, is forbidden or nearly so: its Kane energy 2|p|²/m is under 0.01 eV. The first transition at that point whose mean Kane energy is 1 eV or more lies 0.35 eV higher.", "Direct absorption that is under 1 per μm, but can still matter in a thick piece, begins at the least direct gap of 5.82 eV.", "The polarisations' onsets lie close together: their spread, from where one reaches 1 per μm to where all do, is 0.04 eV.", "Up to 13 eV, the mean ε₂, smoothed by 0.1 eV, has peaks of 7.7 at 8.3 eV and 3.6 at 12.6 eV.", "Spin–orbit coupling, which is left out, narrows the least direct gap by 0.13 eV, and may move the onsets by as much.", "The onsets share the error of HSE06's gap. In our tests on crystals other than halides to which it gave 4 to 6 eV, HSE06 missed 14 measured band gaps by 0.4 eV on average, nearly always too narrow, and 28 edges of absorption by as much, either way.", "The remaining notes are on the crystal's structure and ground state.", "The crystal lies 64 meV per atom above another structure of this formula, one from the Materials Project in space group Pnma."]}, "run_times": {"this_property": ["HSE06 single point with band energies (10 atoms, 75 k-points, bands at 5 k-points): 13 s on 16 vCPUs (AMD EPYC).", "r²SCAN single point with independent-particle optics (10 atoms, 5×5×5 k-mesh, 104 bands, k·p interpolation between the k-points): 35 s on 4 vCPUs (AMD EPYC).", "r²SCAN single point with independent-particle optics (10 atoms, 5×5×5 k-mesh, 1 k-point for the optics, 39 empty bands): 8 s on 4 vCPUs (AMD EPYC).", "Together these used 6.3 vCPU-minutes."]}}